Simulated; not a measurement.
{"formula": "LiTaSiO5", "space_group": "C2/c", "property": "electronic permittivity and Born charges", "method": {"name": "HSE06 perturbation theory, with the ions held, on the structure from r²SCAN", "program": "dft", "known_error": "In our tests of HSE06 on 19 crystals without moments, the electronic permittivity was typically 2% from the measured one, and at worst 35% too low."}, "notes": ["The indices and the reflectance, at normal incidence, hold well below the gap and above the vibrations, and the polarisability is by Clausius and Mossotti's relation. A single permittivity is a mean over directions, and the single index and the reflectance follow from the mean electronic permittivity. The principal indices are listed lowest first, and the birefringence is their spread.", "Tensors have x along a and y in the plane of a and b, and a Born tensor is that of the atom at its site's listed position, with a row for each direction of the field. An element's sites are numbered in the structure's order.", "The values leave out spin–orbit coupling.", "The remaining notes are on the crystal's structure and ground state.", "In a wide-gap oxide of Ti, V, Nb, Ta, Mo or W, the gap in r²SCAN is typically 0 to 15% below the measured edge of absorption, by our tests."], "caution": "Some of these results are doubtful; see the notes after them.", "structure": {"cell": {"a": 7.423, "b": 7.949, "c": 7.421, "beta": 119.16}, "sites": [["Li", "4e", 0, 0.3166, 0.25], ["Ta", "4a", 0, 0, 0], ["Si", "4e", 0, 0.6422, 0.25], ["O", "4e", 0, 0.0761, 0.25], ["O", "8f", 0.0137, 0.2391, 0.5786], ["O", "8f", 0.1933, 0.488, 0.8542]], "relaxed_in": "r²SCAN", "starting_structure": "a calculated one from the Materials Cloud three-dimensional crystals database, as copied in the data set Massive Atomic Diversity"}, "values": {"electronic_permittivity": 3.31, "refractive_index": 1.82, "principal_refractive_indices": [1.774, 1.782, 1.896], "birefringence": 0.122, "reflectance_below_the_gap": 0.084, "electronic_polarisability_Å3_per_formula_unit": 9.92, "electronic_permittivity_tensor": [[3.27, 0, -0.18], [0, 3.15, 0], [-0.18, 0, 3.5]], "born_charges_e": [{"site": "Li", "mean": 1.13, "tensor": [[1.07, 0, 0.02], [0, 1.3, 0], [0.03, 0, 1.03]]}, {"site": "Ta", "mean": 6.72, "tensor": [[6.65, 0.03, -0.95], [1.02, 5.7, 0.13], [-0.82, 0.15, 7.82]]}, {"site": "Si", "mean": 3.89, "tensor": [[3.93, 0, 0.47], [0, 4.16, 0], [0.28, 0, 3.57]]}, {"site": "O1", "mean": -2.77, "tensor": [[-2.22, 0, 2.04], [0, -1.36, 0], [2.02, 0, -4.74]]}, {"site": "O2", "mean": -2.19, "tensor": [[-1.47, 0.54, 0.37], [0.44, -3.15, -0.78], [0.38, -1.03, -1.95]]}, {"site": "O3", "mean": -2.3, "tensor": [[-3.25, -0.49, -1.16], [-0.72, -1.75, -0.38], [-1.14, -0.3, -1.89]]}]}, "ground_state": {"method": "r²SCAN", "program": "dft", "energy_above_hull_meV_per_atom": 6, "magnetic_order": "none"}, "notes_on_the_results": {"notes": ["The structure's stability wasn't tested in HSE06. In r²SCAN a vibration at Γ is imaginary, at 162i cm⁻¹.", "The remaining notes are on the crystal's structure and ground state.", "The crystal lies 6 meV per atom above another structure of this formula, a measured one (COD 1534486) in space group P2_1/c."]}, "run_times": {"this_property": ["HSE06 single point (16 atoms, 16 k-points): 5 s on 16 vCPUs (AMD EPYC).", "HSE06 DFPT permittivity and Born charges with their ground state (16 atoms, 16 k-points, further k-points of its own for the field's response): 56 s on 16 vCPUs (AMD EPYC).", "Together these used 16 vCPU-minutes."]}}